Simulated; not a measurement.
{"formula": "Nb6Mn5Ru", "space_group": "Immm", "property": "plasma frequency and Fermi velocity", "method": {"name": "r²SCAN", "program": "The DFT code and BoltzTraP2 26.3.1", "known_error": "In our tests on 28 metals, its plasma frequencies missed the measured ones by 13% in the median and were mostly too high, most of all in the magnets Fe and FeSn, at 1.7 and 2.6 times the measured."}, "notes": ["BoltzTraP2 interpolated the bands from 1331 irreducible k-points. The sums over the Fermi surface are at 300 K, without spin–orbit coupling. The plasma frequency is Drude's, unscreened. All electrons are taken to have one mean free path λ, which isn't calculated. Correlations that make electrons heavier are left out."], "values": {"plasma_frequency_eV": 4.7, "rms_fermi_velocity_1e5_m_per_s": 6.03, "resistivity_times_mean_free_path_1e-16_ohm_m2": 13.9, "lowest_plasma_frequency_eV": 4.58, "highest_plasma_frequency_eV": 4.86, "resistivity_times_mean_free_path_along_best_axis_1e-16_ohm_m2": 12.9, "resistivity_times_mean_free_path_along_worst_axis_1e-16_ohm_m2": 14.7}, "structure": {"cell": {"a": 4.345, "b": 6.145, "c": 13.02}, "sites": [["Nb", "4g", 0, 0.2438, 0], ["Nb", "8l", 0, 0.2529, 0.3306], ["Mn", "2b", 0, 0.5, 0.5], ["Mn", "4i", 0, 0, 0.1665], ["Mn", "4j", 0.5, 0, 0.3334], ["Ru", "2c", 0.5, 0.5, 0]], "relaxed_in": "r²SCAN", "starting_structure": "a calculated one from the Alexandria database"}, "ground_state": {"method": "r²SCAN", "program": "dft", "energy_above_hull_meV_per_atom": 87, "magnetic_order": "none"}, "notes_on_the_results": {"notes": ["The plasma frequency is 4.86 eV along b, 4.64 along a and 4.58 along c, with a root mean square of 4.70. On their own k-mesh, these sums have 0.34 states per eV and atom at the Fermi level.", "The resistivity times λ is 12.9 × 10⁻¹⁶ Ω m² along b, 14.4 along c and 14.7 along a, with a harmonic mean of 13.9."]}, "run_times": {"this_property": ["r²SCAN single point with band energies, 8 runs (12 atoms, 243 k-points): from 10 s (bands at 77 k-points) to 25 s (bands at 320 k-points) on 16 vCPUs (AMD EPYC), summing to 2.6 min.", "BoltzTraP2, band interpolation and Boltzmann transport, 4 runs (12 atoms, 8 bands): from 3 s (77 irreducible k-points) to 11 s (1,331 irreducible k-points) on 4 vCPUs (AMD EPYC), summing to 24 s.", "Together these used 43 vCPU-minutes."]}}